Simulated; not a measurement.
{"formula": "Co2Ni3Pt2", "space_group": "C2/m", "property": "electric field gradients and quadrupole couplings", "method": {"name": "r²SCAN", "program": "our DFT code", "known_error": "These runs use our DFT code's usual PAW data, as the ground state did."}, "notes": ["The gradients are for atoms at rest. Vzz is the tensor's principal value of largest size. A coupling is the size of eQVzz/h, for the isotope's tabulated quadrupole moment Q (Stone, IAEA, INDC(NDS)-0833, 2021). A site's number counts its element's sites in the structure's order.", "Spin–orbit coupling is left out, which can move the gradients at and beside Pt. In our tests it moved some heavy elements' by next to nothing, and Bi's in Bi₂Se₃ by over half.", "We haven't compared a gradient at Pt with measurement, so the known error doesn't cover it.", "The gradients are those of the magnetic state, whose order, uneven filling of the orbitals or slight distortion can give a site a gradient or an asymmetry that the structure's symmetry forbids. Where it makes a site's atoms differ, the largest is given. An NQR line leaves out the hyperfine field of that order, which would split it.", "The remaining notes are on the crystal's structure and ground state.", "r²SCAN puts the magnetic metals Cr, Fe and Co too low in energy beside many of their compounds, so one that has been made can seem unstable, most of all where that element is among its competing phases.", "r²SCAN can give a metal moments that are too large, or that the real one lacks, and can choose the wrong order."], "caution": "Some of these results are doubtful; see the notes after them.", "structure": {"cell": {"a": 8.092, "b": 3.654, "c": 5.832, "beta": 99.35}, "sites": [["Co", "4i", 0.149, 0, 0.4303], ["Ni", "2a", 0, 0, 0], ["Ni", "4i", 0.2878, 0, 0.855], ["Pt", "4i", 0.4267, 0, 0.2771]], "relaxed_in": "r²SCAN", "starting_structure": "a calculated one from the Alexandria database"}, "values": {"sites": {"Co": {"Vzz_1e21_V_per_m2": 3.32, "asymmetry": 0.76, "isotope": "59Co", "quadrupole_coupling_size_MHz": 33.8, "highest_NQR_line_MHz": 6.79}, "Ni1": {"Vzz_1e21_V_per_m2": 1.33, "asymmetry": 0.8, "isotope": "61Ni", "quadrupole_coupling_size_MHz": 5.2, "highest_NQR_line_MHz": 2.86}, "Ni2": {"Vzz_1e21_V_per_m2": 2.15, "asymmetry": 0.15, "isotope": "61Ni", "quadrupole_coupling_size_MHz": 8.42, "highest_NQR_line_MHz": 4.23}, "Pt": {"Vzz_1e21_V_per_m2": -3.88, "asymmetry": 0.47, "Vzz_axis": "at 20° to its shortest bond (to Ni)"}}}, "ground_state": {"method": "r²SCAN", "program": "our DFT code", "energy_above_hull_meV_per_atom": 20, "magnetic_order": "ferromagnetic"}, "notes_on_the_results": {"notes": ["By Löwdin's projections in our DFT code, Pt's d orbitals hold 9.06 electrons, and dxy + dx²−y² − (dxz + dyz)/2 − dz² is +0.01, with z along the axis of Vzz. These counts move charge from anions to cations, so they compare only between sites with like neighbours, and to about 0.03 electron. A positive imbalance makes Vzz more positive, but uneven p orbitals, which aren't counted, often outweigh it.", "The gradient at Pt is what is left of large parts that cancel.", "The gradient at Ni1 and Ni2 is less sure than the known error says. In our repeats of gradients over 0.3 × 10²¹ V/m² that passed our other checks, our DFT code's and VASP's sizes differed by over a quarter at 17 of 48 sites of Ni, against 4% of the sites of most other elements.", "At Co, Ni1 and Ni2, a coarser mesh of k-points may change the gradient by up to a quarter, or by 0.04 × 10²¹ V/m² where it is small."]}, "run_times": {"this_property": ["Our DFT code, r²SCAN single point with electric field gradients (7 atoms, 4,704 k-points, spin-polarised): 94 s on 16 vCPUs (Intel Xeon).", "Our DFT code, r²SCAN single point with electric field gradients on a coarser k-mesh as a check (7 atoms, 2,400 k-points, spin-polarised): 71 s on 16 vCPUs (Intel Xeon).", "Our DFT code, r²SCAN single point (7 atoms, 1,176 k-points, spin-polarised): 81 s on 16 vCPUs (AMD EPYC).", "Together these used 66 vCPU-minutes."]}}